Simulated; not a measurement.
{"formula": "KCaHfSbO6", "space_group": "F-43m", "property": "relaxed structure and formation energy", "method": {"name": "r²SCAN", "program": "dft", "known_error": "On oxides and halides in our tests, it missed measured formation enthalpies by 0.07 eV per atom and volumes by 1% on average. Its competing phases and elements may have used any of our builds. Put on one zero, their energies agreed within 0.13 meV per atom in nine of ten, but about one magnetic run in fifty ended in another state."}, "notes": ["A learned potential took the relaxation's first steps, and DFT finished it. No distortion of lower symmetry was looked for, except any that an order of spins or orbitals brings, so the crystal may be unstable against one.", "The values with spin–orbit coupling rest on a further run, with no atom moved. All the others leave it out.", "The hull is built from a list of measured and predicted phases of these elements, in the same method. Most of those were relaxed by a learned potential and then loosely by DFT, which in a few left the potential's cell as it was.", "In our tests the cohesive energies of 22 transition metals missed by 0.4 eV per atom on average, and a compound carries its elements' errors in proportion.", "Our list of phases has no other structure of this formula, so none was compared.", "The relaxed crystal is itself among the listed phases, one from the Materials Project.", "The gap in r²SCAN is typically 20 to 30% too narrow, by our tests."], "values": {"formation_energy_eV_per_atom": -2.683, "energy_above_hull_meV_per_atom": 37, "cohesive_energy_eV_per_atom": 5.57, "band_gap_eV": 4.48, "gap_is_direct": true, "least_direct_gap_eV": 4.48, "density_g_per_cm3": 6.07, "volume_Å3_per_atom": 13.0, "magnetic_order": "none", "formation_energy_with_spin_orbit_eV_per_atom": -2.677, "band_gap_with_spin_orbit_eV": 4.48, "least_direct_gap_with_spin_orbit_eV": 4.48, "dimensions_of_bonding": 3, "is_polar": false, "nearest_neighbours_Å": {"Sb–O": 1.97, "Hf–O": 2.05, "Ca–O": 2.84, "K–O": 2.84}, "neighbours": {"K": "12 O at 2.84 Å [KO₁₂ cuboctahedron]", "Ca": "12 O at 2.84 Å [CaO₁₂ cuboctahedron]", "Hf": "6 O at 2.05 Å [HfO₆ octahedron]", "Sb": "6 O at 1.97 Å [SbO₆ octahedron]", "O": "1 Sb at 1.97 Å, 1 Hf at 2.05 Å (Sb–O–Hf 180°), 2 Ca at 2.84 Å and 2 K at 2.84 Å"}, "shortest_distances_of_other_pairs_Å": {"K–Hf": 3.48, "K–Sb": 3.48, "Ca–Hf": 3.48, "Ca–Sb": 3.48}, "lowest_mixture_of_other_formulas": [{"formula": "CaHfO3", "space_group": "Pnma", "share_of_atoms": 0.5, "formation_energy_eV_per_atom": -3.654, "structure_is_from": "the Materials Project"}, {"formula": "KSbO3", "space_group": "Pn-3", "share_of_atoms": 0.5, "formation_energy_eV_per_atom": -1.786, "structure_is_from": "the Materials Project"}], "energy_above_that_mixture_meV_per_atom": 37}, "structure": {"cell": {"a": 8.041}, "sites": [["K", "4a", 0, 0, 0], ["Ca", "4b", 0.5, 0.5, 0.5], ["Hf", "4c", 0.25, 0.25, 0.25], ["Sb", "4d", 0.75, 0.75, 0.75], ["O", "24g", 0.5055, 0.25, 0.25]], "relaxed_in": "r²SCAN", "before_relaxation": {"source": "a calculated one from the Alexandria database", "space_group": "F-43m", "cell": {"a": 8.111}, "sites": [["K", "4a", 0, 0, 0], ["Ca", "4b", 0.5, 0.5, 0.5], ["Hf", "4c", 0.25, 0.25, 0.25], ["Sb", "4d", 0.75, 0.75, 0.75], ["O", "24g", 0.5044, 0.25, 0.25]]}}, "notes_on_the_results": {"notes": ["Through its 12 O, Ca shares faces with 4 Hf and 4 Sb, and corners with 12 Ca. Through its 6 O, Hf shares faces with 4 Ca, and corners with 6 Sb. Through its 6 O, Sb shares faces with 4 Ca, and corners with 6 Hf. That count leaves out K.", "The formation energy is relative to bcc K, fcc Ca, hcp Hf, rhombohedral Sb and O₂ molecules.", "No moments survive from a start with parallel spins.", "The band gap is direct, at Γ."]}, "run_times": {"relaxation_and_ground_state": ["The learned potential PET-MAD, first guess at the structure, which DFT may not use (10 atoms): 13 s on 4 vCPUs (Intel Xeon).", "r²SCAN single point, 3 runs (10 atoms): from 2 s (4×4×4 k-mesh) to 4 s (7×7×7 k-mesh) on 4 vCPUs (AMD EPYC), summing to 10 s.", "r²SCAN relaxation (10 atoms, 4×4×4 k-mesh, 5 steps): 4 s on 4 vCPUs (AMD EPYC).", "r²SCAN single point with band energies, 2 runs (10 atoms, 4×4×4 k-mesh): 3 s (bands at 2 k-points) and 4 s (bands at 32 k-points) on 4 vCPUs (AMD EPYC).", "r²SCAN+SOC single point with band energies (10 atoms, 4×4×4 k-mesh, bands at 5 k-points): 6 s on 4 vCPUs (AMD EPYC).", "Together these used 2.7 vCPU-minutes."]}}